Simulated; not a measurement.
{"formula": "C5H4CdN2O5", "space_group": "P2_1/c", "property": "one free layer's structure and bands, and the energy to peel it off the crystal", "method": {"name": "r²SCAN+rVV10, with HSE06 for the gap that is marked so", "program": "dft", "known_error": "In our tests its exfoliation energies lay within the wide scatter of measurements for three crystals and 35% under the one measurement for a fourth, the gaps of 11 monolayers were on average a fifth narrower than tunnelling spectra give on a substrate (which itself narrows them), and the ionisation energies of three dichalcogenides were within 0.15 eV of the usual values on a substrate, so that with the narrow gaps their affinities came out 0.4 to 0.6 eV too large, while wide-gap BN's ionisation energy was 1.5 eV too small. Those tests were all without HSE06."}, "notes": ["Energies are for each Å² that the layer has in the crystal.", "The layers touch through hydrogen atoms and may be held by hydrogen bonds, which hold none of the crystals in our tests.", "The layer's values leave out spin–orbit coupling.", "The shortest contact between the crystal's layers is O–H.", "The layer was relaxed with about 14 Å of vacuum between its images, keeping its symmetry, and wasn't tested for distortions or unstable vibrations. Its cell is converged to about 0.3% by its stress, with any steps made between relaxations in fixed cells.", "The space group and the ground state are the bulk crystal's, as are the sizes of the errors in the later notes, though their warnings about the method hold for the layer too.", "The remaining notes are on the crystal's structure and ground state.", "The gap in r²SCAN+rVV10 is typically 20 to 30% too narrow, by our tests."], "caution": "Some of these results are doubtful; see the notes after them.", "structure": {"free_layer": {"layer_group_in_its_standard_setting": "p2_1/b11", "cell": {"a": 10.024, "b": 10.329, "gamma": 90.0}, "columns": ["element", "x", "y", "height_Å"], "atoms": [["Cd", 0.5553, 0.8349, -0.048], ["Cd", 0.9447, 0.3349, -0.048], ["Cd", 0.0553, 0.6651, 0.048], ["Cd", 0.4447, 0.1651, 0.048], ["C", 0.7468, 0.8739, -2.344], ["C", 0.7532, 0.3739, -2.344], ["C", 0.6556, 0.4692, -1.799], ["C", 0.8444, 0.9692, -1.799], ["C", 0.0382, 0.0723, -1.744], ["C", 0.4618, 0.5723, -1.744], ["C", 0.6592, 0.5682, -0.871], ["C", 0.8408, 0.0682, -0.871], ["C", 0.2349, 0.3826, -0.022], ["C", 0.2651, 0.8826, -0.022], ["C", 0.7349, 0.1174, 0.022], ["C", 0.7651, 0.6174, 0.022], ["C", 0.1592, 0.9318, 0.871], ["C", 0.3408, 0.4318, 0.871], ["C", 0.5382, 0.4277, 1.744], ["C", 0.9618, 0.9277, 1.744], ["C", 0.1556, 0.0308, 1.799], ["C", 0.3444, 0.5308, 1.799], ["C", 0.2468, 0.6261, 2.344], ["C", 0.2532, 0.1261, 2.344], ["O", 0.706, 0.2812, -2.982], ["O", 0.794, 0.7812, -2.982], ["O", 0.5034, 0.14, -2.135], ["O", 0.9966, 0.64, -2.135], ["O", 0.6238, 0.8954, -2.134], ["O", 0.8762, 0.3954, -2.134], ["O", 0.2455, 0.2684, -0.439], ["O", 0.2545, 0.7684, -0.439], ["O", 0.1368, 0.455, -0.328], ["O", 0.3632, 0.955, -0.328], ["O", 0.6368, 0.045, 0.328], ["O", 0.8632, 0.545, 0.328], ["O", 0.7455, 0.2316, 0.439], ["O", 0.7545, 0.7316, 0.439], ["O", 0.1238, 0.6046, 2.134], ["O", 0.3762, 0.1046, 2.134], ["O", 0.0034, 0.36, 2.135], ["O", 0.4966, 0.86, 2.135], ["O", 0.206, 0.2188, 2.982], ["O", 0.294, 0.7188, 2.982], ["N", 0.529, 0.474, -2.318], ["N", 0.971, 0.974, -2.318], ["N", 0.5383, 0.6307, -0.861], ["N", 0.9617, 0.1307, -0.861], ["N", 0.0383, 0.8693, 0.861], ["N", 0.4617, 0.3693, 0.861], ["N", 0.029, 0.026, 2.318], ["N", 0.471, 0.526, 2.318], ["H", 0.0036, 0.9135, -3.041], ["H", 0.4964, 0.4135, -3.041], ["H", 0.5759, 0.1964, -2.477], ["H", 0.9241, 0.6964, -2.477], ["H", 0.5398, 0.0521, -2.218], ["H", 0.9602, 0.5521, -2.218], ["H", 0.1396, 0.099, -1.979], ["H", 0.3604, 0.599, -1.979], ["H", 0.6396, 0.401, 1.979], ["H", 0.8604, 0.901, 1.979], ["H", 0.0398, 0.4479, 2.218], ["H", 0.4602, 0.9479, 2.218], ["H", 0.0759, 0.3036, 2.477], ["H", 0.4241, 0.8036, 2.477], ["H", 0.5036, 0.5865, 3.041], ["H", 0.9964, 0.0865, 3.041]], "relaxed_in": "r²SCAN+rVV10"}, "bulk_crystal": {"cell": {"a": 6.275, "b": 9.92, "c": 10.862, "beta": 109.76}, "sites": [["Cd", "4e", 0.0557, 0.0693, 0.1684], ["C", "4e", 0.0872, 0.2186, 0.8958], ["C", "4e", 0.1874, 0.1544, 0.4618], ["C", "4e", 0.2378, 0.5617, 0.9625], ["C", "4e", 0.3102, 0.1176, 0.5895], ["C", "4e", 0.4264, 0.1887, 0.7141], ["O", "4e", 0.0155, 0.2176, 0.7737], ["O", "4e", 0.0721, 0.1164, 0.9636], ["O", "4e", 0.3187, 0.6271, 0.4331], ["O", "4e", 0.4082, 0.1833, 0.2164], ["O", "4e", 0.458, 0.6166, 0.6931], ["N", "4e", 0.1471, 0.0409, 0.3849], ["N", "4e", 0.3367, 0.5193, 0.0855], ["H", "4e", 0.2368, 0.6655, 0.9322], ["H", "4e", 0.3848, 0.6214, 0.5291], ["H", "4e", 0.4379, 0.6206, 0.3949], ["H", "4e", 0.4269, 0.5804, 0.1635]], "relaxed_in": "r²SCAN+rVV10", "starting_structure": "a measured one from the Crystallography Open Database"}}, "values": {"exfoliation_energy_meV_per_Å2": 33.6, "exfoliation_energy_meV_per_atom": 53, "exfoliation_energy_without_relaxing_the_layer_meV_per_Å2": 75.5, "layer_band_gap_eV": 3.63, "layer_gap_is_direct": true, "layer_valence_top_at": "Γ", "layer_conduction_bottom_at": "Γ", "layer_band_gap_hse06_eV": 4.64, "layer_ionisation_energy_eV": 6.67, "layer_electron_affinity_eV": 3.03, "layer_magnetic_order": "none", "layer_thickness_between_outermost_nuclei_Å": 6.08, "layer_strain_when_freed_percent": {"least": -4.9, "greatest": 1.0}, "layer_spacing_in_the_crystal_Å": 5.91, "shortest_contact_between_layers_Å": 1.68}, "ground_state": {"method": "r²SCAN+rVV10", "program": "dft", "energy_above_hull_meV_per_atom": 119, "magnetic_order": "none"}, "notes_on_the_results": {"notes": ["The layer changes its shape when it's freed, with atoms moving by up to 2.0 Å.", "Where the edges lie is less sure than the gap, since other valleys may come close.", "In HSE06, by the DFT code, at the same positions and without spin–orbit coupling, the layer's gap is 4.64 eV, direct or nearly so. The crystal's gap in HSE06 is 4.13 eV."]}, "run_times": {"this_property": ["r²SCAN+rVV10 single point, 16 runs (68 atoms): from 13 s to 30 s (both of those: 45 k-points) on 16 vCPUs, summing to 5.2 min.", "r²SCAN+rVV10 relaxation in a fixed cell, 11 runs (68 atoms): from 27 s (9 k-points, cell with vacuum, 7 steps) to 2.7 min (9 k-points, cell with vacuum, 10 steps) on 16 vCPUs, summing to 12 min.", "r²SCAN+rVV10 single point with band energies, 2 runs (68 atoms, 9 k-points, cell with vacuum): 28 s (bands at 10 k-points) and 38 s (bands at 24 k-points) on 16 vCPUs (AMD EPYC).", "HSE06 single point (68 atoms, 4 k-points, cell with vacuum): 62 s on 32 vCPUs (Intel Xeon).", "HSE06 single point (68 atoms, 12 k-points): 24 s on 16 vCPUs (AMD EPYC).", "Together these used 5.4 vCPU-hours."]}}